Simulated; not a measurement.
{"formula": "Fe2CoRhN", "space_group": "P4/mmm", "property": "magnetic ground state among collinear orders", "method": {"name": "r²SCAN", "program": "dft", "known_error": "On metals of V to Ni other than oxides and halides in our tests, it told rightly whether a magnet has a net moment or is an antiferromagnet in 82 of 96, made strong magnets' net moments 14% too large on average, and gave moments to 13 of 22 that have no magnetic order. Its competing phases and elements may have used any of our builds. Put on one zero, their energies agreed within 0.13 meV per atom in nine of ten, but about one magnetic run in fifty ended in another state."}, "notes": ["The moments are spins alone, and a site's is that within a sphere whose radius is about 0.4 of its atom's shortest bond.", "Moments that are too large can reverse the polarisation's sign, as they do in iron.", "In our tests r²SCAN made most magnetic metals' net moments too large, a few by over half. A weak moment can be several times too large, and even a large one may not be real."], "caution": "Some of these results are doubtful; see the notes after them.", "structure": {"cell": {"a": 3.873, "c": 3.703}, "sites": [["Fe", "2e", 0, 0.5, 0.5], ["Co", "1a", 0, 0, 0], ["Rh", "1c", 0.5, 0.5, 0], ["N", "1b", 0, 0, 0.5]], "relaxed_in": "r²SCAN", "starting_structure": "a calculated one from the Alexandria database"}, "values": {"magnetic_order": "ferromagnetic", "kind_of_order_is_decided_in_this_method": true, "net_moment_μB_per_formula_unit": 8.48, "magnetisation_T": 1.78, "site_moments_μB": {"Fe": 2.81, "Co": 1.58, "Rh": 1.01, "N": 0.06}, "spin_polarisation_at_fermi_level_percent": -69, "list_of_orders": [{"order": "parallel spins", "energy_meV_per_magnetic_atom": 0}, {"order": "spins opposed in 1/4 of the Co–Fe pairs at 2.68 Å, half of the Fe–Fe pairs at 2.74 Å, none of the Co–Co pairs at 3.70 Å and half of the bridged Fe–Fe pairs at 3.87 Å (0.5 μB on Rh)", "energy_meV_per_magnetic_atom": 115}, {"order": "Co opposed to Fe (spins opposed in all of the Co–Fe pairs at 2.68 Å, none of the Fe–Fe pairs at 2.74 Å, none of the Co–Co pairs at 3.70 Å and none of the bridged Fe–Fe pairs at 3.87 Å) (1.1 μB on Co)", "energy_meV_per_magnetic_atom": 142}, {"order": "spins opposed in half of the Co–Fe pairs at 2.68 Å, half of the Fe–Fe pairs at 2.74 Å, all of the Co–Co pairs at 3.70 Å and all of the bridged Fe–Fe pairs at 3.87 Å (0.1 μB on Rh)", "energy_meV_per_magnetic_atom": 247}]}, "ground_state": {"method": "r²SCAN", "program": "dft", "energy_above_hull_meV_per_atom": 76}, "notes_on_the_results": {"notes": ["By their coarse meshes of k-points, the list's energies can be several meV off.", "The polarisation is averaged over about 0.1 eV, and is negative since it favours the minority spin.", "The pairs that N bridges at over 140° are Co–N–Co at 3.70 Å (180°); and Fe–N–Fe at 3.87 Å (180°).", "This is the lowest state found from 14 collinear starts. The list's distances and energies, per Fe or Co atom, are from rougher runs with fewer k-points, on the structure relaxed from parallel spins. With the two compared states relaxed and with the full k-points, the best other state lies 91 meV per Fe or Co atom higher. The list leaves out further states, from +146 up.", "The ground state leaves out spin–orbit coupling, which is strong on Rh, and can change or remove the moments, and with them the order and any gap."]}}